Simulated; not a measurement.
{"formula": "Pt5AlGe", "space_group": "P4/mmm", "property": "plasma frequency and Fermi velocity", "method": {"name": "r²SCAN", "program": "The DFT code and BoltzTraP2 26.3.1", "known_error": "In our tests on 28 metals, its plasma frequencies missed the measured ones by 13% in the median and were mostly too high, most of all in the magnets Fe and FeSn, at 1.7 and 2.6 times the measured."}, "notes": ["BoltzTraP2 interpolated the bands from 1176 irreducible k-points. The sums over the Fermi surface are at 300 K, without spin–orbit coupling. The plasma frequency is Drude's, unscreened. All electrons are taken to have one mean free path λ, which isn't calculated. Correlations that make electrons heavier are left out."], "values": {"plasma_frequency_eV": 4.3, "rms_fermi_velocity_1e5_m_per_s": 5.05, "resistivity_times_mean_free_path_1e-16_ohm_m2": 15.4, "lowest_plasma_frequency_eV": 4.13, "highest_plasma_frequency_eV": 4.38, "resistivity_times_mean_free_path_along_best_axis_1e-16_ohm_m2": 14.7, "resistivity_times_mean_free_path_along_worst_axis_1e-16_ohm_m2": 17.0}, "structure": {"cell": {"a": 3.928, "c": 7.048}, "sites": [["Pt", "1a", 0, 0, 0], ["Pt", "4i", 0, 0.5, 0.2743], ["Al", "1c", 0.5, 0.5, 0], ["Ge", "1b", 0, 0, 0.5]], "relaxed_in": "r²SCAN", "starting_structure": "a calculated one from the Open Quantum Materials Database"}, "ground_state": {"method": "r²SCAN", "program": "dft", "energy_above_hull_meV_per_atom": 3, "magnetic_order": "none"}, "notes_on_the_results": {"notes": ["The plasma frequency is 4.38 eV in the ab plane and 4.13 along c, with a root mean square of 4.30. On their own k-mesh, these sums have 0.43 states per eV and atom at the Fermi level.", "The resistivity times λ is 14.7 × 10⁻¹⁶ Ω m² in the ab plane and 17.0 along c, with a harmonic mean of 15.4."]}, "run_times": {"this_property": ["r²SCAN single point with band energies, 2 runs (7 atoms, 392 k-points): 12 s (bands at 75 k-points) and 16 s (bands at 192 k-points) on 4 vCPUs (AMD EPYC).", "r²SCAN single point with band energies, 5 runs (7 atoms, 392 k-points): from 9 s (bands at 450 k-points) to 22 s (bands at 1,176 k-points) on 16 vCPUs (AMD EPYC), summing to 69 s.", "BoltzTraP2, band interpolation and Boltzmann transport, 4 runs (7 atoms, 6 bands): from 6 s (450 irreducible k-points) to 14 s (1,176 irreducible k-points) on 4 vCPUs (AMD EPYC), summing to 34 s.", "Together these used 23 vCPU-minutes."]}}